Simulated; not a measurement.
{"formula": "AsSeCl", "space_group": "P2_1/c", "property": "effective masses", "method": {"name": "r²SCAN+rVV10 without spin–orbit coupling or phonons, as the bare bands' conductivity masses, averaged over each edge's carriers at 300 K", "program": "The DFT code and BoltzTraP2 26.3.1", "known_error": "In our tests against HSE06 with spin–orbit coupling, r²SCAN's mean masses were 8% off for the electrons of 12 semiconductors and 13% off for the holes of nine, which were mostly too light."}, "notes": ["A carrier's mass is the harmonic mean over directions.", "The distance to the next band is the least at one k-point, among the states within 0.1 eV of the edge.", "Coordinates of k are in the reciprocal axes of the conventional cell.", "The remaining notes are on the crystal's structure and ground state.", "The gap in r²SCAN+rVV10 is typically 20 to 30% too narrow, by our tests."], "caution": "The crystal's structure or ground state is in some doubt; see the notes after the results.", "structure": {"cell": {"a": 8.346, "b": 4.036, "c": 12.737, "beta": 133.5}, "sites": [["As", "4e", 0.0158, 0.3434, 0.3748], ["Se", "4e", 0.2339, 0.0579, 0.8173], ["Cl", "4e", 0.2892, 0.49, 0.0689]], "relaxed_in": "r²SCAN+rVV10", "starting_structure": "a calculated one, made by putting other elements into a structure from the Materials Project or the Crystallography Open Database and relaxing it with the learned potential PET-OMat"}, "values": {"electron_mass_mₑ": 0.59, "electron_masses_by_direction_mₑ": {"at 8° from c": 0.41, "along b": 0.49, "at 8° from the normal to the bc plane": 1.8}, "electron_density_of_states_mass_mₑ": 0.71, "effective_density_of_conduction_states_at_300_K_per_cm3": 1.5e+19, "conduction_bottom_at": "zone-boundary point k = (0.5, 0, −1)", "distance_to_the_next_conduction_band_eV": 0.12, "hole_mass_mₑ": 1.0, "hole_masses_by_direction_mₑ": {"at 12° from the normal to the ab plane": 0.62, "at 12° from a": 1.3, "along b": 2.2}, "hole_density_of_states_mass_mₑ": 1.7, "effective_density_of_valence_states_at_300_K_per_cm3": 5.6e+19, "valence_top_at": "near k = (0, 0.15, 0)", "distance_to_the_next_valence_band_eV": 0.53}, "ground_state": {"method": "r²SCAN+rVV10", "program": "dft", "energy_above_hull_meV_per_atom": 17, "magnetic_order": "none"}, "notes_on_the_results": {"notes": ["The remaining notes are on the crystal's structure and ground state.", "The crystal's relaxation moved far from the starting structure.", "Learned potentials relaxed some other structures of this formula and put them higher, and DFT didn't calculate them, so one may still be lower."]}, "run_times": {"this_property": ["r²SCAN+rVV10 single point with band energies, 6 runs (12 atoms, 36 k-points): from 9 s (bands at 256 k-points) to 34 s (bands at 320 k-points) on 16 vCPUs, summing to 2.0 min.", "r²SCAN+rVV10 single point with band energies (12 atoms, 36 k-points, bands at 1 k-point): 12 s on 4 vCPUs (Intel Xeon).", "BoltzTraP2, band interpolation and Boltzmann transport (12 atoms, 4 bands, 604 irreducible k-points): 27 s on 4 vCPUs (AMD EPYC).", "Together these used 34 vCPU-minutes."]}}